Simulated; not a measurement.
{"material": "amorphous SiO₂/largely crystalline HfO₂ with an oxide layer of 50% La and 50% Ta", "family": "dipole layers between amorphous silica and largely crystalline hafnia", "design": {"dopant": "La", "codopant": "Ta", "share": 50}, "added_cations_1e14_per_cm2": {"La": 3.63, "Ta": 3.63}, "method": "Learned potentials made this structure. NEP89 quenched the two films, and PET-MAD relaxed them, and then, with every mass set to 25 u, melted the middle of the stack at 5000 K, held it at 3200 K for 4.5 ps, cooled it to 1400 K in 9 ps and then to 100 K, and relaxed it. r²SCAN at 500 eV (PAW, Γ point, dipole correction) then relaxed it for up to 12 steps, towards 0.12 eV/Å. Atoms tagged 0 stayed where the potentials put them, and those tagged 2 moved as one body. The undoped stacks' and crystalline oxides' values were calculated beforehand in the DFT code, with the same PAW files. A threshold shift is the vacuum step of a blank, which is the same stack with a layer of HfO₂, less this stack's.", "check_against_measurements": "This method missed its check: for six elements, differences between mean shifts were 0.32 V off, where 0.25 was allowed and predicting no change gives 0.44. That supports a large change's direction, and not its size. The other quantities are unchecked.", "limits": "There is no silicon channel, gate metal or fixed charge, and the layer was put at the interface by hand. The potentials have no explicit long-range electrostatics. PET-MAD's energies favour large dipoles more than r²SCAN's do, so it probably exaggerates differences between layers. The slab's free faces can set its gap. The melt's height is fixed by an assumed volume for each oxide, which the added thickness mostly repeats.", "note": "This is one small glass. Its step scatters from glass to glass by 0.6 to 1.2 V, depending on the layer, so only the mean of many is a prediction. A state's shares are as the DFT code divides it among the atoms, and another division would give other shares.", "zero_of_the_shifts": "The blank only adds HfO₂ to HfO₂, which should shift nothing, yet its vacuum step lies 0.26 ± 0.05 V from that of the stack with no layer, for an unknown cause. So the zero of these shifts is unsure by about that much, and those from the blank were mostly more negative than the measured ones.", "threshold_shift_of_all_cells_V": {"mean": -0.384, "standard_error": 0.066, "cells": 128, "mean_from_the_stack_with_no_layer": -0.119}, "r2SCAN": {"vacuum_step_hafnia_less_silica_eV": -1.413, "slab_gap_eV": 4.419, "highest_filled_state_shares": {"O": 0.95, "Si": 0.01, "Hf": 0.02, "Ta": 0.0, "La": 0.01}, "lowest_empty_state_shares": {"O": 0.35, "Si": 0.0, "Hf": 0.22, "Ta": 0.38, "La": 0.05}, "threshold_shift_V": -0.364, "largest_force_left_eV_per_angstrom": 0.098, "dopants": {"La": {"effective_coordination_number": 5.04, "oxygen_bond_angstrom": 2.41, "share_of_its_oxygens_on_Si": 0.5, "share_of_its_oxygens_on_Hf": 0.45}, "Ta": {"effective_coordination_number": 4.77, "oxygen_bond_angstrom": 1.925, "share_of_its_oxygens_on_Si": 0.3, "share_of_its_oxygens_on_Hf": 0.6}}, "Si_O_Si_bridges": 38, "oxygens_on_one_Si": 21, "O_O_bonds": 0}, "structure_from_the_learned_potentials": {"cell_angstrom": [10.5, 10.5, 30.0], "elements": "O O Si O Si Si Si O O O O Si O O O O O O O Si O Si O Si O Si Si O O Si O Si O O O O O Si O O Si O Si Si O O Si O O O O Si Si O O O Si O Si O O O O O O O O Si O Si Si O O O O O Hf O O Hf Hf Hf O O Hf O O O O O Hf O O Hf Hf Hf Hf O O O O O Hf O Hf O O O Hf O O O O O O O Hf Hf Hf Hf Hf O Hf Hf O O O O O O Hf O O Hf O O O Hf O O Hf O O O O O Ta Ta O O O O O Ta O Ta O O La O O O O La O La La O", "tags": "101011100100100101101010100100100100001110111010000001001110011101100010112121111111211222211212121111211221211222221111112121111111211112211111111111111111111111111111", "positions_angstrom": [[3.569, 1.263, 9.938], [4.858, 1.587, 7.611], [4.896, 6.771, 9.459], [4.294, 5.002, 6.69], [8.049, 0.789, 10.874], [2.824, 0.77, 11.299], [3.625, 8.118, 18.417], [9.667, 4.363, 6.094], [8.791, 8.791, 8.238], [3.926, 4.251, 16.536], [9.619, 6.216, 7.757], [8.195, 3.984, 6.715], [3.975, 5.717, 10.206], [8.882, 0.385, 5.143], [7.023, 5.058, 6.359], [7.561, 2.362, 10.585], [2.601, 3.229, 5.878], [4.031, 1.007, 12.393], [8.33, 2.864, 13.965], [2.325, 1.642, 5.979], [4.057, 1.628, 16.507], [7.65, 1.052, 5.989], [1.682, 4.344, 10.89], [9.894, 7.629, 8.494], [5.515, 9.179, 12.679], [5.708, 5.776, 6.947], [1.197, 8.036, 6.218], [2.298, 9.779, 11.313], [0.794, 8.129, 7.815], [0.125, 5.529, 6.664], [5.608, 7.857, 10.401], [8.999, 10.402, 8.243], [2.305, 1.253, 7.582], [7.67, 10.339, 16.311], [0.942, 1.291, 5.236], [7.701, 0.554, 7.541], [5.988, 5.991, 8.534], [3.509, 1.893, 8.489], [6.722, 10.349, 10.674], [7.808, 8.207, 11.701], [2.984, 5.213, 11.36], [0.524, 9.231, 5.366], [6.405, 8.894, 11.335], [5.012, 0.144, 13.336], [3.891, 4.267, 12.294], [8.339, 3.732, 8.312], [4.812, 2.936, 15.969], [3.242, 3.494, 8.498], [4.696, 9.592, 7.055], [5.389, 7.23, 6.285], [7.774, 2.646, 5.936], [4.857, 0.524, 6.354], [4.173, 8.086, 6.962], [8.134, 4.922, 10.574], [3.883, 7.493, 8.456], [3.593, 0.827, 5.37], [8.552, 3.531, 9.904], [2.362, 6.399, 12.259], [0.765, 3.166, 11.495], [1.544, 5.079, 7.324], [6.196, 0.616, 5.455], [8.735, 0.559, 12.299], [1.579, 1.784, 11.566], [9.974, 7.378, 10.114], [0.556, 6.672, 5.597], [9.154, 0.44, 9.743], [1.221, 6.283, 15.894], [10.387, 0.167, 5.723], [2.803, 8.039, 6.102], [2.924, 4.26, 7.093], [9.89, 2.978, 14.371], [10.269, 0.291, 7.333], [5.1, 2.888, 21.597], [8.507, 1.127, 22.064], [6.15, 4.638, 23.034], [7.847, 2.964, 20.347], [1.875, 6.384, 24.01], [5.11, 6.388, 21.572], [0.512, 4.66, 20.697], [1.54, 6.4, 20.015], [9.269, 1.186, 20.182], [3.806, 0.96, 18.356], [8.787, 9.128, 14.37], [8.56, 8.275, 22.003], [9.56, 1.136, 23.788], [4.648, 3.213, 14.412], [10.461, 2.546, 19.115], [6.148, 1.138, 23.041], [8.346, 2.886, 24.135], [3.204, 8.136, 23.972], [7.038, 6.39, 22.415], [5.795, 1.332, 18.75], [4.274, 6.484, 14.343], [1.875, 9.882, 24.014], [4.118, 8.128, 22.116], [7.038, 2.887, 22.416], [1.657, 2.892, 20.259], [8.344, 6.38, 24.131], [5.111, 9.88, 21.615], [1.834, 8.562, 14.466], [8.633, 4.331, 18.12], [3.27, 8.272, 20.124], [9.562, 4.636, 23.775], [3.487, 8.267, 16.626], [9.084, 8.153, 19.957], [3.2, 1.134, 23.961], [0.123, 2.878, 23.072], [2.862, 2.822, 18.607], [7.038, 9.888, 22.419], [8.505, 4.603, 22.087], [2.576, 6.452, 22.091], [8.343, 9.882, 24.141], [0.122, 6.383, 23.075], [0.122, 9.882, 23.083], [6.147, 8.138, 23.042], [0.835, 4.631, 24.848], [4.144, 4.658, 22.146], [4.159, 1.122, 22.15], [4.769, 8.165, 15.061], [10.301, 5.281, 17.128], [7.029, 2.986, 18.314], [1.661, 5.16, 18.234], [9.56, 8.136, 23.784], [8.231, 0.592, 14.242], [3.202, 4.638, 23.96], [10.11, 9.987, 19.372], [10.048, 6.412, 19.041], [2.588, 9.792, 22.142], [1.914, 7.839, 18.291], [7.882, 6.422, 20.461], [6.89, 10.157, 18.295], [0.713, 1.117, 20.972], [0.834, 1.136, 24.857], [9.063, 4.789, 20.1], [10.378, 3.815, 15.696], [4.212, 6.569, 18.397], [2.621, 2.915, 22.134], [1.874, 2.883, 24.008], [0.834, 8.13, 24.855], [0.342, 3.436, 13.089], [1.581, 9.871, 20.246], [3.098, 4.755, 20.299], [10.014, 3.097, 10.459], [2.002, 0.015, 18.256], [10.422, 9.087, 16.56], [10.075, 1.388, 14.877], [8.38, 8.358, 16.063], [3.738, 4.71, 18.411], [6.359, 2.992, 16.443], [9.138, 6.64, 16.258], [9.92, 6.406, 12.778], [7.157, 5.697, 12.903], [7.628, 9.946, 20.249], [8.431, 6.399, 11.786], [8.32, 1.262, 18.311], [1.508, 8.089, 16.188], [5.453, 4.119, 18.867], [8.081, 8.465, 18.116], [2.793, 4.933, 14.336], [3.199, 0.992, 20.332], [0.55, 8.075, 20.701], [6.58, 7.888, 15.755], [4.8, 9.414, 18.359], [0.042, 0.91, 17.198], [6.34, 1.043, 13.592], [0.92, 8.181, 12.106], [6.164, 3.596, 12.773], [4.369, 10.075, 14.667]]}, "structure_after_r2SCAN": {"cell_angstrom": [10.5, 10.5, 30.0], "elements": "O O Si O Si Si Si O O O O Si O O O O O O O Si O Si O Si O Si Si O O Si O Si O O O O O Si O O Si O Si Si O O Si O O O O Si Si O O O Si O Si O O O O O O O O Si O Si Si O O O O O Hf O O Hf Hf Hf O O Hf O O O O O Hf O O Hf Hf Hf Hf O O O O O Hf O Hf O O O Hf O O O O O O O Hf Hf Hf Hf Hf O Hf Hf O O O O O O Hf O O Hf O O O Hf O O Hf O O O O O Ta Ta O O O O O Ta O Ta O O La O O O O La O La La O", "tags": "101011100100100101101010100100100100001110111010000001001110011101100010112121111111211222211212121111211221211222221111112121111111211112211111111111111111111111111111", "positions_angstrom": [[3.592, 1.273, 9.936], [4.858, 1.587, 7.611], [4.926, 6.815, 9.463], [4.294, 5.002, 6.69], [8.068, 0.857, 10.863], [2.852, 0.846, 11.314], [3.693, 8.5, 18.393], [9.667, 4.363, 6.094], [8.791, 8.791, 8.238], [4.06, 4.584, 16.54], [9.619, 6.216, 7.757], [8.195, 3.984, 6.715], [4.045, 5.752, 10.241], [8.882, 0.385, 5.143], [7.023, 5.058, 6.359], [7.589, 2.427, 10.571], [2.601, 3.229, 5.878], [4.045, 1.121, 12.405], [8.391, 3.072, 13.96], [2.325, 1.642, 5.979], [4.154, 1.963, 16.519], [7.65, 1.052, 5.989], [1.715, 4.402, 10.811], [9.894, 7.629, 8.494], [5.54, 9.314, 12.7], [5.708, 5.776, 6.947], [1.197, 8.036, 6.218], [2.348, 9.846, 11.34], [0.794, 8.129, 7.815], [0.125, 5.529, 6.664], [5.61, 7.938, 10.396], [8.999, 10.402, 8.243], [2.305, 1.253, 7.582], [7.801, 10.666, 16.28], [0.942, 1.291, 5.236], [7.701, 0.554, 7.541], [5.988, 5.991, 8.534], [3.509, 1.893, 8.489], [6.718, 10.444, 10.677], [7.828, 8.333, 11.672], [2.997, 5.253, 11.343], [0.524, 9.231, 5.366], [6.404, 8.987, 11.334], [5.088, 0.324, 13.328], [3.869, 4.313, 12.305], [8.339, 3.732, 8.312], [4.934, 3.26, 15.982], [3.242, 3.494, 8.498], [4.696, 9.592, 7.055], [5.389, 7.23, 6.285], [7.774, 2.646, 5.936], [4.857, 0.524, 6.354], [4.173, 8.086, 6.962], [8.201, 4.972, 10.574], [3.883, 7.493, 8.456], [3.593, 0.827, 5.37], [8.59, 3.581, 9.9], [2.368, 6.444, 12.237], [0.804, 3.24, 11.46], [1.544, 5.079, 7.324], [6.196, 0.616, 5.455], [8.779, 0.691, 12.282], [1.603, 1.853, 11.567], [9.928, 7.372, 10.116], [0.556, 6.672, 5.597], [9.162, 0.46, 9.735], [1.325, 6.542, 15.885], [10.387, 0.167, 5.723], [2.803, 8.039, 6.102], [2.924, 4.26, 7.093], [9.958, 3.196, 14.348], [10.269, 0.291, 7.333], [5.181, 3.34, 21.575], [8.576, 1.556, 22.05], [6.219, 5.089, 23.019], [7.957, 3.379, 20.346], [1.944, 6.835, 23.996], [5.184, 6.84, 21.56], [0.568, 5.045, 20.696], [1.614, 6.8, 19.982], [9.364, 1.616, 20.172], [3.913, 1.319, 18.371], [8.85, 9.344, 14.366], [8.634, 8.714, 21.995], [9.629, 1.587, 23.773], [4.791, 3.49, 14.421], [10.602, 2.89, 19.028], [6.217, 1.589, 23.026], [8.415, 3.336, 24.12], [3.274, 8.587, 23.957], [7.107, 6.841, 22.4], [5.888, 1.704, 18.764], [4.302, 6.745, 14.336], [1.944, 10.333, 23.999], [4.19, 8.578, 22.108], [7.108, 3.338, 22.401], [1.747, 3.32, 20.217], [8.413, 6.831, 24.116], [5.18, 10.332, 21.604], [1.925, 8.799, 14.425], [8.73, 4.695, 18.131], [3.331, 8.707, 20.092], [9.631, 5.087, 23.761], [3.568, 8.588, 16.599], [9.175, 8.569, 19.953], [3.27, 1.585, 23.947], [0.192, 3.329, 23.057], [3.039, 3.213, 18.63], [7.107, 10.339, 22.404], [8.562, 5.056, 22.075], [2.656, 6.888, 22.078], [8.413, 10.333, 24.126], [0.192, 6.834, 23.06], [0.191, 10.333, 23.069], [6.217, 8.589, 23.028], [0.904, 5.082, 24.833], [4.211, 5.11, 22.138], [4.23, 1.582, 22.144], [4.876, 8.398, 15.049], [10.408, 5.538, 17.12], [7.134, 3.362, 18.322], [1.719, 5.466, 18.242], [9.629, 8.587, 23.769], [8.304, 0.815, 14.224], [3.272, 5.089, 23.945], [10.197, 10.404, 19.392], [10.132, 6.805, 19.041], [2.662, 10.226, 22.138], [1.99, 8.167, 18.255], [7.944, 6.869, 20.452], [6.984, 10.535, 18.278], [0.776, 1.568, 20.99], [0.904, 1.587, 24.842], [9.129, 5.242, 20.097], [10.456, 4.063, 15.656], [4.275, 6.95, 18.41], [2.701, 3.355, 22.119], [1.943, 3.334, 23.994], [0.903, 8.581, 24.841], [0.398, 3.593, 13.041], [1.653, 10.306, 20.265], [3.173, 5.176, 20.285], [10.056, 3.128, 10.427], [2.094, 0.377, 18.269], [10.524, 9.362, 16.532], [10.169, 1.612, 14.836], [8.47, 8.632, 16.078], [3.868, 5.079, 18.408], [6.471, 3.317, 16.468], [9.251, 6.931, 16.283], [9.918, 6.558, 12.801], [7.162, 5.87, 12.775], [7.7, 10.343, 20.231], [8.512, 6.542, 11.696], [8.403, 1.632, 18.293], [1.603, 8.349, 16.165], [5.584, 4.534, 18.874], [8.196, 8.853, 18.114], [2.879, 5.118, 14.341], [3.26, 1.406, 20.333], [0.637, 8.481, 20.69], [6.663, 8.146, 15.81], [4.879, 9.779, 18.33], [0.094, 1.187, 17.182], [6.418, 1.229, 13.521], [1.002, 8.284, 12.207], [6.25, 3.784, 12.693], [4.506, 10.324, 14.713]]}, "run_times": ["melt and quench of 2 cells with the learned potential PET-MAD, 64 runs (168 atoms): 2,310 to 6,753 s each on 4 vCPUs (AMD EPYC, Intel Xeon).", "r²SCAN relaxation, 128 runs (168 atoms): 128 to 709 s each on 16 vCPUs (AMD EPYC, Intel Xeon).", "HSE06 single point, 4 runs (168 atoms): 451 to 754 s each on 16 vCPUs (AMD EPYC)."]}